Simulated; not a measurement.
{"formula": "KCuSe3", "space_group": "C2/c", "property": "plasma frequency and Fermi velocity", "method": {"name": "r²SCAN+rVV10", "program": "The DFT code and BoltzTraP2 26.3.1", "known_error": "In our tests on 28 metals, its plasma frequencies missed the measured ones by 13% in the median and were mostly too high, most of all in the magnets Fe and FeSn, at 1.7 and 2.6 times the measured."}, "notes": ["BoltzTraP2 interpolated the bands from 1388 irreducible k-points. The sums over the Fermi surface are at 300 K, without spin–orbit coupling. The plasma frequency is Drude's, unscreened. All electrons are taken to have one mean free path λ, which isn't calculated. Correlations that make electrons heavier are left out."], "structure": {"cell": {"a": 6.857, "b": 9.831, "c": 7.299, "beta": 102.49}, "sites": [["K", "4e", 0, 0.2086, 0.25], ["Cu", "4e", 0, 0.5618, 0.25], ["Se", "4e", 0, 0.8194, 0.25], ["Se", "8f", 0.216, 0.4576, 0.0619]], "relaxed_in": "r²SCAN+rVV10", "starting_structure": "a calculated one from the Alexandria database"}, "values": {"plasma_frequency_eV": 2.78, "rms_fermi_velocity_1e5_m_per_s": 5.91, "resistivity_times_mean_free_path_1e-16_ohm_m2": 39.9, "lowest_plasma_frequency_eV": 1.39, "highest_plasma_frequency_eV": 4.19, "resistivity_times_mean_free_path_along_best_axis_1e-16_ohm_m2": 18.6, "resistivity_times_mean_free_path_along_worst_axis_1e-16_ohm_m2": 125}, "ground_state": {"method": "r²SCAN+rVV10", "program": "dft", "energy_above_hull_meV_per_atom": 46, "magnetic_order": "none"}, "notes_on_the_results": {"notes": ["The plasma frequency is 4.19 eV at 2° from [101], 1.90 along b and 1.39 at 2° from [10−1], with a root mean square of 2.78. On their own k-mesh, these sums have 0.20 states per eV and atom at the Fermi level.", "The resistivity times λ is 18.6 × 10⁻¹⁶ Ω m² at 2° from [101], 75.4 along b and 125 along [10−1], with a harmonic mean of 39.9.", "The remaining notes are on the crystal's structure and ground state.", "The crystal's relaxation began in space group P-1 with 10 atoms in the primitive cell, and ended within 0.03 Å of the higher symmetry of space group C2/c."]}, "run_times": {"this_property": ["r²SCAN+rVV10 single point with band energies, 5 runs (10 atoms, 216 k-points): from 20 s (bands at 320 k-points) to 61 s (bands at 1,388 k-points) on 16 vCPUs, summing to 2.8 min.", "BoltzTraP2, band interpolation and Boltzmann transport, 3 runs (10 atoms): from 3 s (3 bands, 170 irreducible k-points) to 9 s (5 bands, 1,388 irreducible k-points) on 4 vCPUs (AMD EPYC), summing to 16 s.", "Together these used 45 vCPU-minutes."]}}